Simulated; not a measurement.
{"formula": "Ba5Bi2O10", "space_group": "Cc", "property": "point defect", "of": {"defect": "Sn on Bi's site", "site": ["Bi", "4a", 0.0241, 0.3473, 0.7042]}, "method": {"name": "HSE06 supercell at one k-point, with the atoms held where r²SCAN left them after a search in PBEsol, and corrected for its size", "program": "VASP 6.6.1, with our DFT code for the band gap and the permittivities, and pydefect 0.10.1 for the correction"}, "notes": ["Charges from +1 to −1 were calculated, in a supercell of 102 atoms whose images lie 10.8 Å apart. There, at one mean-value k-point, away from Γ, VASP relaxed eleven defect structures with PBEsol, and then, with r²SCAN, the best at each charge that the defect held. A relaxation stops, often at its first step in the second functional, once it is predicted to gain under 4 meV more in the first or 8 meV in the second, and that gain is counted. One that runs out of steps may have up to 50 meV left. The size correction (after Kumagai and Oba) uses a static permittivity of 18 to 23 by axis. Of two sites it is on the one that is lowest at a charge of −1, by 0.02 eV in PBEsol. Its other charges were started only there, and on another site its levels may differ.", "This Sn has no valence electron left to give once the defect's charge is −1, so at +1 the further holes are on the host's atoms. Only the nearest neighbours are listed, so longer bonds may be left out.", "In such a compound of Bi, HSE06's gap may be too wide as well as too narrow, and the levels' depths err with it.", "The remaining notes are on the crystal's structure and ground state.", "The gap in r²SCAN is typically 20 to 30% too narrow, by our tests."], "caution": "Some of these results are doubtful; see the notes after them.", "structure": {"cell": {"a": 6.254, "b": 10.869, "c": 18.474, "beta": 88.55}, "sites": [["Ba", "4a", 0, 0.0088, 0], ["Ba", "4a", 0.0223, 0.0145, 0.7442], ["Ba", "4a", 0.0226, 0.3175, 0.8951], ["Ba", "4a", 0.0475, 0.3409, 0.3507], ["Ba", "4a", 0.505, 0.1685, 0.6235], ["Bi", "4a", 0.0241, 0.3473, 0.7042], ["Bi", "4a", 0.4951, 0.1716, 0.0416], ["O", "4a", 0.0899, 0.4811, 0.2439], ["O", "4a", 0.182, 0.2136, 0.4779], ["O", "4a", 0.2532, 0.3829, 0.6112], ["O", "4a", 0.2119, 0.2353, 0.0032], ["O", "4a", 0.2562, 0.2541, 0.7586], ["O", "4a", 0.2699, 0.1843, 0.2745], ["O", "4a", 0.3157, 0.067, 0.1256], ["O", "4a", 0.4463, 0.4184, 0.3729], ["O", "4a", 0.5182, 0.0174, 0.9781], ["O", "4a", 0.4655, 0.3077, 0.132]], "relaxed_in": "r²SCAN", "starting_structure": "a guess, made by putting other elements into another crystal's structure, and relaxing or resizing it with learned potentials"}, "values": {"host_band_gap_eV": 2.79, "stable_charges": null, "transition_levels": [{"charges": "+1/0", "above_valence_band_eV": null, "below_conduction_band_eV": null}, {"charges": "0/-1", "above_valence_band_eV": null, "below_conduction_band_eV": null}]}, "ground_state": {"method": "r²SCAN", "program": "our DFT code", "energy_above_hull_meV_per_atom": 5, "magnetic_order": "none"}, "notes_on_the_results": {"notes": ["VASP then ran HSE06 on three of the defect's structures and on the perfect cell, with the atoms held. Those are the states that were stable in r²SCAN or might become so, and the hybrid hasn't tested any other charge. The valence-band top is the perfect cell's highest level, moved by r²SCAN's step from its k-point to the true top, and the gap of 2.8 eV is HSE06's by our DFT code. These values leave out spin–orbit coupling, which widens the ground state's gap by 0.02 eV.", "The study in r²SCAN has these doubts. A hole traps itself beside it by 0.90 eV, and in the perfect crystal by 0.76 eV, so the defect hardly binds it, and the energy and levels at a charge of 0 aren't counted. The hybrid ran only on its structures, so a level beside a charge of 0 isn't settled here either.", "As the Fermi level rises through the gap, the defect's charge seems to go from +1 to 0, then −1. (+1/0) isn't settled, and came out 0.03 eV above the valence-band top and 2.76 eV below the conduction-band bottom. (0/−1) isn't settled, and came out 0.98 eV above the valence-band top and 1.81 eV below the conduction-band bottom.", "Counting from the valence-band top, the study from r²SCAN's energies, in the same gap, has (0/−1) at 0.90 eV. That study's energy at a charge of 0 isn't plain r²SCAN's, whose self-interaction tends to spread a carrier. The trapped hole's energy is taken from its orbital, as calculated in the same structure without that carrier. Not all of that study's levels are settled.", "At a charge of −1, it has 6 O at 2.01 to 2.22 Å, where Bi had 6 O at 2.05 to 2.24 Å. At a charge of 0, with one unpaired electron and 91% of the atoms' spin on one O, it has 6 O at 2.02 to 2.22 Å, where Bi had 6 O at 2.05 to 2.24 Å. At a charge of +1, it has 6 O at 1.94 to 2.22 Å, where Bi had 6 O at 2.05 to 2.24 Å, and one O atom has moved 1.6 Å off its site, and two O have formed a bond of 1.54 Å.", "At a charge of +1, HSE06 leaves a force of 0.8 eV/Å, net of any in the perfect cell, on an atom, so that state might gain up to some tenths of an eV by relaxing. With self-interaction taken out, the study in r²SCAN traps a hole 0.90 eV from the valence-band top, at a charge of 0. Methods can differ by half an eV or more on such a carrier, even on one structure.", "No starting structure put a second hole into the first one's distortion, so a state with two may lie lower than any here, which would deepen its level or add one.", "The remaining notes are on the crystal's structure and ground state.", "The crystal's relaxation moved far from the starting structure."], "on_the_method": {"known_error": "Only two deep acceptors' levels were checked, which were 0.06 and 0.13 eV deeper than measured."}}, "run_times": {"this_property": ["Our DFT code, r²SCAN single point (34 atoms, 16 k-points): 43 s on 4 vCPUs (Intel Xeon).", "Our DFT code, HSE06 single point with band energies (34 atoms, 16 k-points, bands at 1 k-point): 4.3 min on 32 vCPUs (Intel Xeon).", "Our DFT code, r²SCAN single point with band energies (34 atoms, 30 k-points, bands at 4 k-points): 26 s on 16 vCPUs (Intel Xeon).", "Our DFT code, r²SCAN DFPT Γ-point phonons, permittivity and Born charges with their ground state (34 atoms, 30 k-points, further k-points of its own for the field's response): 3.1 min on 16 vCPUs (AMD EPYC).", "pydefect, finite-size charge corrections, 19 runs: 2 to 5 s each on 4 vCPUs, summing to 53 s.", "Its runs, timed or not, include those on the perfect crystal, and the semilocal search for the defect's structures."]}}